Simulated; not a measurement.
{"formula": "K3HgF7", "space_group": "Cm", "property": "effective masses", "method": {"name": "r²SCAN without spin–orbit coupling or phonons, as the bare bands' conductivity masses, averaged over each edge's carriers at 300 K", "program": "The DFT code and BoltzTraP2 26.3.1"}, "notes": ["A carrier's mass is the harmonic mean over directions.", "The distance to the next band is the least at one k-point, among the states within 0.1 eV of the edge.", "A density-of-states mass is that of one band with both spins which would hold as many carriers.", "The moments are held in their order, which a real crystal may have lost at 300 K. Another order, even of nearly the same energy, can halve or double a heavy mass.", "Values are capped at 50 mₑ. A heavier mass is only rough, and the interpolation's noise can make it far too light.", "Coordinates of k are in the reciprocal axes of the conventional cell.", "The remaining notes are on the crystal's structure and ground state.", "r²SCAN can choose the wrong magnetic order, or give one to a crystal that really has none."], "caution": "Some of these results are doubtful; see the notes after them.", "values": {"electron_mass_mₑ": 33, "electron_masses_by_direction_mₑ": {"along b": 23, "at 5° from a": 31, "at 5° from the normal to the ab plane": "over 50"}, "electron_density_of_states_mass_mₑ": 18, "effective_density_of_conduction_states_at_300_K_per_cm3": 2e+21, "conduction_bottom_at": "zone-boundary point k = (0, 1, 0)", "distance_to_the_next_conduction_band_of_its_spin_eV": 0.02, "distance_to_the_conduction_bottom_of_the_other_spin_eV": 4.17, "hole_mass_mₑ": 14, "hole_masses_by_direction_mₑ": {"at 15° from a": 9.9, "along b": 9.9, "at 15° from the normal to the ab plane": "over 50"}, "hole_density_of_states_mass_mₑ": 6.3, "effective_density_of_valence_states_at_300_K_per_cm3": 4e+20, "valence_top_at": "Γ", "distance_to_the_next_valence_band_of_its_spin_eV": 0.23, "distance_to_the_valence_top_of_the_other_spin_eV": 0.28}, "structure": {"cell": {"a": 7.341, "b": 8.122, "c": 6.753, "beta": 108.38}, "sites": [["K", "2a", 0, 0, 0], ["K", "4b", 0.0182, 0.266, 0.5369], ["Hg", "2a", 0.4912, 0, 0.0466], ["F", "2a", 0.3458, 0, 0.2803], ["F", "2a", 0.635, 0, 0.8182], ["F", "2a", 0.8429, 0, 0.6031], ["F", "4b", 0.1598, 0.3072, 0.2107], ["F", "4b", 0.3159, 0.1781, 0.8569]], "relaxed_in": "r²SCAN", "starting_structure": "a calculated one from the Alexandria database"}, "ground_state": {"method": "r²SCAN", "program": "dft", "energy_above_hull_meV_per_atom": 44, "magnetic_order": "ferromagnetic", "kind_of_order_is_decided_in_this_method": false}, "notes_on_the_results": {"notes": ["Electrons, whose edge lies at the zone-boundary point k = (0, 1, 0): 23.0 mₑ along b, 31.3 at 5° from a and 63 at 5° from the normal to the ab plane, with a harmonic mean of 32.9. Their density-of-states mass, that of one band with both spins which would hold as many carriers as all their valleys do, is 18.3 mₑ. At the edge's own wavevector, the next band of its spin lies 0.14 eV higher. Among the states within 0.1 eV of the edge, that vertical distance falls to about 0.02 eV. The other spin's edge lies about 4.17 eV higher.", "Holes, whose edge lies at Γ: 9.86 mₑ at 15° from a, 9.92 along b and 53 at 15° from the normal to the ab plane, with a harmonic mean of 13.6. Their density-of-states mass, that of one band with both spins which would hold as many carriers as all their valleys do, is 6.29 mₑ. At the edge's own wavevector, the next band of its spin lies 0.33 eV lower. Among the states within 0.1 eV of the edge, that vertical distance falls to about 0.23 eV. The other spin's edge lies about 0.28 eV lower.", "The remaining notes are on the crystal's structure and ground state.", "The crystal's relaxation moved far from the starting structure.", "The magnetic order is undecided, since the lowest states are too close to rank with confidence.", "At its size, the gap in r²SCAN is typically 20 to 40% too narrow, by our tests, and can be under half the real one."], "on_the_method": {"known_error": "We have no test on magnets or on bands as narrow as its electrons' and holes', whose masses depend strongly on the functional, and whose real carriers often hop as small polarons."}}, "run_times": {"this_property": ["r²SCAN single point with band energies, 5 runs (11 atoms, 200 k-points, spin-polarised): from 17 s (bands at 1 k-point) to 50 s (bands at 320 k-points) on 16 vCPUs (Intel Xeon), summing to 3.4 min.", "BoltzTraP2, band interpolation and Boltzmann transport (11 atoms, 7 bands, 218 irreducible k-points): 5 s on 4 vCPUs (AMD EPYC).", "Together these used 54 vCPU-minutes."]}}